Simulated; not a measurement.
{"formula": "CsSrUBr6", "space_group": "P-31c", "property": "electric field gradients and quadrupole couplings", "method": {"name": "r²SCAN+U (U = 1 eV on uranium)", "program": "dft", "known_error": "In our tests on 74 crystals, none a known magnet or with a U, 83 quadrupole couplings lay typically 10% from the measured ones, but small ones can be far off, and in four salts with nearly degenerate d orbitals Fe's Mössbauer splittings were mostly 1.6 to 3 times too large."}, "notes": ["The gradients are for atoms at rest. Vzz is the tensor's principal value of largest size. A coupling is the size of eQVzz/h, for the isotope's tabulated quadrupole moment Q (Stone, IAEA, INDC(NDS)-0833, 2021).", "Spin–orbit coupling is left out, which can move the gradients at and beside U. In our tests it moved some heavy elements' by next to nothing, and Bi's in Bi₂Se₃ by over half.", "The gradients are those of the magnetic state, whose order, uneven filling of the orbitals or slight distortion can give a site a gradient or an asymmetry that the structure's symmetry forbids. Where it makes a site's atoms differ, the largest is given. An NQR line leaves out the hyperfine field of that order, which would split it.", "The remaining notes are on the crystal's structure and ground state.", "The ground state's moments on uranium are the spins alone, without the orbital moments that spin–orbit coupling brings. The real moments on uranium, and their order, may be quite different, or they may vanish.", "In our tests on UO₂, CeO₂ and CeF₃, the gap in r²SCAN+U was about 1 to 3 eV too narrow (against the measured gaps in Chen and Kaltsoyannis, J. Phys. Chem. C 126, 11426, 2022; Lukens et al., Chemical Science, 2023; and Itoh et al., Journal of Luminescence, 2009).", "With spin–orbit coupling a gap in r²SCAN+U is usually too narrow, so it needn't be nearer the real one than the gap without.", "r²SCAN+U can choose the wrong magnetic order, or give one to a crystal that really has none."], "caution": "Some of these results are doubtful; see the notes after them.", "structure": {"cell": {"a": 7.856, "c": 15.382}, "sites": [["Cs", "2b", 0, 0, 0], ["Sr", "2c", "1/3", "2/3", 0.25], ["U", "2d", "2/3", "1/3", 0.25], ["Br", "12i", 0.0115, 0.3822, 0.6399]], "relaxed_in": "r²SCAN+U (U = 1 eV on uranium)", "starting_structure": "a calculated one from the Alexandria database"}, "values": {"sites": {"Cs": {"Vzz_1e21_V_per_m2": -0.64, "asymmetry": 0.0, "isotope": "133Cs", "quadrupole_coupling_size_MHz": 0.053, "highest_NQR_line_MHz": 0.011}, "Sr": {"Vzz_1e21_V_per_m2": 0.71, "asymmetry": 0.0, "isotope": "87Sr", "quadrupole_coupling_size_MHz": 5.2, "highest_NQR_line_MHz": 0.867}, "U": {"Vzz_1e21_V_per_m2": null}, "Br": {"Vzz_1e21_V_per_m2": -6.16, "asymmetry": 0.85, "Vzz_axis": "at 87° to its shortest bond (to U)", "isotope": "79Br", "quadrupole_coupling_size_MHz": 46.0, "highest_NQR_line_MHz": 25.6}}}, "ground_state": {"method": "r²SCAN+U", "program": "dft", "energy_above_hull_meV_per_atom": 31, "magnetic_order": "ferromagnetic", "kind_of_order_is_decided_in_this_method": false}, "notes_on_the_results": {"notes": ["In 10²¹ V/m², Vzz comes out as −1.17 (asymmetry 0.00) at U. That isn't given as a value, since the f shell may be partly filled, and this calculation can't be relied on for which of its orbitals are filled.", "By Löwdin's projections, Br's p orbital along the axis of Vzz holds 1.86 electrons, and the two across it 1.78 each on average. These counts move charge from anions to cations, so they compare only between sites with like neighbours, and to about 0.03 electron. In our tests an imbalance of under 0.2 electron followed the gradient poorly.", "Where the asymmetry is near 1, Vzz's sign and axis say little.", "The remaining notes are on the crystal's structure and ground state.", "The magnetic order is undecided, since the lowest states are too close to rank with confidence. The spins lie 7.9 Å or more apart and hardly couple, so they would be paramagnetic at all but the lowest temperatures.", "The electrons with a U may settle in several states, and this is the lowest that a search found in this cell."]}, "run_times": {"this_property": ["r²SCAN+U single point with electric field gradients (18 atoms, 75 k-points, spin-polarised): 37 s on 16 vCPUs (Intel Xeon).", "r²SCAN+U single point (18 atoms, 75 k-points, spin-polarised): 47 s on 16 vCPUs (Intel Xeon).", "Together these used 22 vCPU-minutes."]}}